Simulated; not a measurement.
{"formula": "La4RuCu3", "space_group": "P4/mmm", "property": "electric field gradients and quadrupole couplings", "method": {"name": "r²SCAN", "program": "dft", "known_error": "In our tests on 74 crystals, 83 quadrupole couplings of various elements lay typically 10% from the measured ones, and within 25% four times in five, though small ones can be far off."}, "notes": ["The gradients are for atoms at rest. Vzz is the tensor's principal value of largest size. A coupling is the size of eQVzz/h, for the isotope's tabulated quadrupole moment Q (Stone, IAEA, INDC(NDS)-0833, 2021). A site's number counts its element's sites in the structure's order."], "caution": "Some of these results are doubtful; see the notes after them.", "values": {"sites": {"La1": {"Vzz_1e21_V_per_m2": -0.76, "asymmetry": 0.0, "isotope": "139La", "quadrupole_coupling_size_MHz": 3.76, "highest_NQR_line_MHz": 0.806}, "La2": {"Vzz_1e21_V_per_m2": -4.19, "asymmetry": 0.0, "isotope": "139La", "quadrupole_coupling_size_MHz": 20.9, "highest_NQR_line_MHz": 4.47}, "Ru": {"Vzz_1e21_V_per_m2": 1.59, "asymmetry": 0.0, "isotope": "101Ru", "quadrupole_coupling_size_MHz": 17.7, "highest_NQR_line_MHz": 5.31}, "Cu1": {"Vzz_1e21_V_per_m2": -1.0, "asymmetry": 0.0, "Vzz_axis": "along c", "isotope": "63Cu", "quadrupole_coupling_size_MHz": 5.32, "highest_NQR_line_MHz": 2.66}, "Cu2": {"Vzz_1e21_V_per_m2": 0.35, "asymmetry": 0.0, "Vzz_axis": "along c", "isotope": "63Cu", "quadrupole_coupling_size_MHz": 1.86, "highest_NQR_line_MHz": 0.93}}}, "structure": {"cell": {"a": 3.59, "c": 14.79}, "sites": [["La", "2g", 0, 0, 0.1179], ["La", "2g", 0, 0, 0.3727], ["Ru", "1c", 0.5, 0.5, 0], ["Cu", "1d", 0.5, 0.5, 0.5], ["Cu", "2h", 0.5, 0.5, 0.2524]], "relaxed_in": "r²SCAN", "starting_structure": "a guess, made by putting other elements into a known structure and scaling its cell"}, "ground_state": {"method": "r²SCAN", "program": "dft", "energy_above_hull_meV_per_atom": 113, "magnetic_order": "none"}, "notes_on_the_results": {"notes": ["At Cu1, a coarser mesh of k-points changes the gradient by 5%.", "By Löwdin's projections, Cu1's d orbitals hold 9.70 electrons, and dxy + dx²−y² − (dxz + dyz)/2 − dz² is 0.00, with z along the axis of Vzz; Cu2's d orbitals hold 9.71 electrons, and dxy + dx²−y² − (dxz + dyz)/2 − dz² is 0.00, with z along the axis of Vzz. These counts move charge from anions to cations, so they compare only between sites with like neighbours, and to about 0.03 electron. A positive imbalance makes Vzz more positive, but uneven p orbitals, which aren't counted, often outweigh it.", "At La1, La2 and Ru, a coarser mesh of k-points may change the gradient by up to a quarter, or by 0.04 × 10²¹ V/m² where it is small."]}, "run_times": {"this_property": ["r²SCAN single point with electric field gradients (8 atoms, 2,048 k-points): 19 s on 16 vCPUs (AMD EPYC).", "r²SCAN single point with electric field gradients (8 atoms, 972 k-points): 40 s on 4 vCPUs (Intel Xeon).", "r²SCAN single point (8 atoms, 484 k-points): 32 s on 4 vCPUs (Intel Xeon).", "Together these used 9.9 vCPU-minutes."]}}